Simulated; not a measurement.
{"formula": "Na2CuGaF7", "space_group": "C2/c", "property": "magnetic ground state among collinear orders", "method": {"name": "r²SCAN", "program": "dft", "known_error": "On insulators without a U in our tests, it told rightly whether a magnet has a net moment or is an antiferromagnet in 124 of 135, missed measured ordered moments by 0.4 μB on average, and gave an order to 9 of 22 that really have none. Its competing phases and elements may have used any of our builds. Put on one zero, their energies agreed within 0.13 meV per atom in nine of ten, but about one magnetic run in fifty ended in another state."}, "notes": ["The moments are spins alone, and a site's is that within a sphere whose radius is about 0.4 of its atom's shortest bond.", "A label such as Cu1 counts that element's sites, in the structure's order."], "caution": "Some of these results are doubtful; see the notes after them.", "structure": {"cell": {"a": 12.257, "b": 7.284, "c": 12.824, "beta": 109.76}, "sites": [["Na", "4a", 0, 0, 0], ["Na", "4e", 0, 0.2256, 0.25], ["Na", "8f", 0.2492, 0.4607, 0.256], ["Cu", "4b", 0, 0.5, 0], ["Cu", "4c", 0.25, 0.25, 0], ["Ga", "4d", 0.25, 0.25, 0.5], ["Ga", "4e", 0, 0.7542, 0.25], ["F", "8f", 0.045, 0.0558, 0.673], ["F", "8f", 0.0527, 0.4346, 0.6788], ["F", "8f", 0.0899, 0.3139, 0.4605], ["F", "8f", 0.1229, 0.3254, 0.0454], ["F", "8f", 0.1579, 0.2384, 0.8467], ["F", "8f", 0.2038, 0.023, 0.5387], ["F", "8f", 0.2103, 0.1903, 0.3462]], "relaxed_in": "r²SCAN", "starting_structure": "a calculated one from the Materials Project"}, "values": {"magnetic_order": "antiferromagnetic", "kind_of_order_is_decided_in_this_method": true, "net_moment_μB_per_formula_unit": 0.0, "site_moments_μB": {"Cu1": [0.77, -0.77], "Cu2": [0.77, -0.77], "F3": [0.04, -0.04], "F5": [0.04, -0.04]}, "list_of_orders": [{"order": "the ground state's order (spins opposed in all of the Cu1–Cu2 pairs at 3.57 Å, none at 6.35 Å and all of the Cu1–Cu1 pairs at 6.41 Å)", "energy_meV_per_magnetic_atom": -11.5}, {"order": "spins opposed in all of the Cu1–Cu2 pairs at 3.57 Å, half at 6.35 Å and half of the Cu1–Cu1 pairs at 6.41 Å", "energy_meV_per_magnetic_atom": -11.3}, {"order": "spins opposed in all of the Cu1–Cu2 pairs at 3.57 Å, all at 6.35 Å and none of the Cu1–Cu1 pairs at 6.41 Å", "energy_meV_per_magnetic_atom": -11.1}, {"order": "parallel spins", "energy_meV_per_magnetic_atom": 0}]}, "ground_state": {"method": "r²SCAN", "program": "dft", "energy_above_hull_meV_per_atom": 10}, "notes_on_the_results": {"notes": ["By their coarse meshes of k-points, the list's energies can be several meV off.", "Spins are opposed in all of the Cu1–Cu2 pairs at 3.56 Å.", "This is the lowest state found from 15 collinear starts. The list's distances and energies, per Cu, are from rougher runs with fewer k-points, on the structure relaxed from parallel spins. With the two compared states relaxed and with the full k-points, this state lies 15.1 meV per Cu below parallel spins. The list leaves out further states, from −5.6 up.", "Without a U, the gap in r²SCAN of a compound with moments on an open d shell can be several times too narrow."]}}